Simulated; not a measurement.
{"step": "NH2N* → NH2* + N*", "face": "Mo(110)", "about": "Part of a network of reactions for the thermal atomic layer deposition of Mo on itself. The slab was cut from the crystal at rev-vdW-DF2's lattice (a = 3.149 Å), and is 6.7 Å thick, with its lowest 50% of atoms held. In rev-vdW-DF2's tests of this slab with Cl, CO and an adatom, a finer k-mesh than the energies' moved an energy of adsorption by up to 0.03 eV (1.5%), a wider cell (where the site was the same) by 0.02 eV (0.8%), and more held layers by 0.02 eV (0.9%), where the percentages are of those energies' mean size. ", "method": "Plane-wave PAW DFT in our DFT code. rev-vdW-DF2 made the structures and vibrations, from starts that learned potentials proposed, and r²SCAN+rVV10, optB88-vdW and RPBE are single points on those structures. optB88-vdW is close kin to rev-vdW-DF2, so their agreement shows little, and RPBE has no dispersion, so it binds large fragments too weakly. A star marks what is adsorbed. Each fragment is alone in its cell on a clean face, where a film that grows is crowded and rough. Energies are electronic, with no zero-point energy unless they say so. The slab is Mo64, with its lowest 32 atoms held, in a cell of 1.12 nm² by 22.5 Å, with a dipole correction. Its k-mesh is 2×2 shifted for structures and 3×3 for energies, which are extrapolated from a Gaussian smearing of 0.2 eV. Each energy had a search for lower electronic states. rev-vdW-DF2's also tested for a magnet, and the other methods have spin only where it found one. Wavenumbers are with the slab held still, so by the reduced mass the stretch of a bond to one of its atoms is too low, by up to about half where that atom is much the lighter. Reactants and products are each at their lowest found, and apart, from runs that aren't among those timed here. Atoms count as bonded within 1.22 times the sum of their covalent radii plus 0.1 Å, and hollows of different stacking aren't told apart.", "search": "The learned potential PET-MAD began 18 scans and 40 guesses with the bonds half made, and refined the lowest, which it also tried at 24 other places. Another learned potential climbed from 32 copies of the lowest tops. DFT tried 2 of the lowest paths, and a lower one may exist. Moves between sites and conformers are taken to be faster than the step. One calculator jumped between all these structures, which is the likely cause of any warning on its trajectory's energy.", "known_errors": ["Against 15 barriers of small molecules on Ru, Rh, Ir and NiAl, derived from measurements (three are those of functionals that match molecular beams, one of them RPBE), the mean absolute error was 0.41 eV (46% of the mean size) in rev-vdW-DF2, 0.50 (55%) in r²SCAN+rVV10, 0.35 (39%) in optB88-vdW and 0.16 (18%) in RPBE. On average rev-vdW-DF2 put the 7 from the gas 0.56 eV (77%) too low, the 5 splittings on the surface 0.29 eV (31%) too low and the 3 recombinations 0.28 eV (22%) too high. In rev-vdW-DF2, 29 differences between them of over 0.2 eV (0.87 on average) were 58% off, and 86% had the right sign. So rev-vdW-DF2 missed our pass mark (0.2 eV and 25%, with differences under 50% off and 85% right in sign). RPBE met it. Trends between faces are barely tested. No measured case had a halogen, a precursor or a large ligand, or was on Mo or a silicide.", "A random 162 steps were searched again on PET-MAD alone, about three times as hard and from another seed. In rev-vdW-DF2 its top was over 0.1 eV lower (about 14% of a typical barrier) in 24, and that much higher in 11. Only 10 of the lower ones were converged saddles that lead to the products, and those were at most 0.5 eV lower.", "As a test of the program alone, VASP made r²SCAN+rVV10 single points on the same structures for 1099 steps of smaller fragments without spin. Its barriers differed from our DFT code's by a mean 0.004 eV (0.6% of their mean size), and by at most 0.03."], "outcome": "The top is a saddle that was converged on DFT's forces, with a negative curvature along its mode. DFT relaxations from its two sides gave the structures before and after it. Those could stop at 0.05 eV/Å, so either may be a shelf and no true minimum.", "top_above_the_reactants_eV": {"rev-vdW-DF2": 0.56, "r²SCAN+rVV10": 0.61, "optB88-vdW": 0.53, "RPBE": 0.52, "range": "0.09 eV, 16% of their mean size (0.08 eV without RPBE)"}, "reaction_energy_eV": {"rev-vdW-DF2": -1.86, "r²SCAN+rVV10": -1.99, "optB88-vdW": -1.92, "RPBE": -1.86, "range": "0.13 eV, 7% of their mean size (0.13 eV without RPBE)", "signs": "agree"}, "rates": {"about": "By transition-state theory, at kT/h over the highest in free energy of the top and the two sides, with no tunnelling, diffusion or count of equivalent paths. Where two fragments meet, a constant is per site, and is to be multiplied by both coverages. The adsorbate's atoms vibrate harmonically on a rigid slab, with imaginary modes and those under 50 cm⁻¹ raised to that, which understates the entropy of what is loosely bound.", "°C": [200, 300, 400], "forward": {"rev-vdW-DF2_zero_point_change_to_the_top_eV": -0.09, "rev-vdW-DF2_prefactor_over_the_top_at_300_°C_per_s": "1.5e+13", "log10_rate_constant_per_s": {"rev-vdW-DF2": [8.0, 9.0, 9.7], "r²SCAN+rVV10": [7.6, 8.6, 9.4], "optB88-vdW": [8.4, 9.3, 9.9], "RPBE": [8.4, 9.3, 10.0], "range": [0.8, 0.7, 0.6], "range_without_RPBE": [0.8, 0.7, 0.5]}}, "backward": {"rev-vdW-DF2_zero_point_change_to_the_top_eV": -0.02, "rev-vdW-DF2_prefactor_over_the_top_at_300_°C_per_s": "8.8e+12", "log10_rate_constant_per_s": {"rev-vdW-DF2": [-12.7, -8.2, -5.0], "r²SCAN+rVV10": [-14.6, -9.8, -6.4], "optB88-vdW": [-13.0, -8.5, -5.2], "RPBE": [-12.3, -7.9, -4.8], "range": [2.3, 1.9, 1.6], "range_without_RPBE": [1.9, 1.6, 1.4]}}}, "in_rev-vdW-DF2": {"apart": {"NH2N*": "N to 3 Mo; N to 1 Mo", "NH2*": "N to 2 Mo", "N*": "N to 3 Mo"}, "along_the_path": {"before": {"eV_against_the_top_on_the_structures_mesh": -0.4, "parting_N1–N2_Å": 1.42, "bonded": "N to 3 Mo; N to 1 Mo"}, "top": {"eV_against_the_top_on_the_structures_mesh": 0.0, "parting_N1–N2_Å": 1.81, "bonded": "N to 3 Mo; N to 1 Mo"}, "after": {"eV_against_the_top_on_the_structures_mesh": -2.43, "parting_N1–N2_Å": 3.62, "bonded": "N to 4 Mo; N to 2 Mo"}}, "at_the_top": {"bonds_to_the_slab_Å": {"N1–Mo(s)": [2.02, 2.02, 2.33], "N2–Mo(s)": [2.12]}, "own_bonds_Å": {"N1–N2": 1.81, "N2–H3": 1.02, "N2–H4": 1.02}, "bader_charge_e": -1.07, "bader_charges_e": {"N1": -0.97, "N2": -0.87, "H3": 0.38, "H4": 0.38}, "work_function_eV": {"clean": 4.84, "with_it": 4.37}, "d_band_centre_of_the_bonded_atoms_when_clean_eV": -0.21, "largest_move_of_a_slab_atom_Å": 0.14, "wavenumbers_cm-1": "553i 156 163 416 449 484 573 751 779 1478 3348 3465", "structure_Å": "N1 0.00 0.00 1.27; N2 -1.27 0.90 2.19; H3 -0.74 1.56 2.76; H4 -1.72 0.18 2.76; Mo(s) -0.67 -1.47 0.06; Mo(s) -1.65 1.17 0.12; Mo(s) 1.16 1.12 0.06"}}, "run_times": ["a search for a fragment's poses with the learned potential PET-MAD (68 atoms): 100 s on 16 vCPUs (AMD EPYC).", "a search for a step's saddles with the learned potential PET-MAD (68 atoms): 557 s on 16 vCPUs (AMD EPYC).", "rev-vdW-DF2 search for a saddle and its ends in our DFT code, with the learned potential PET-MAD choosing the steps (68 atoms): 565 s on 16 vCPUs (AMD EPYC).", "rev-vdW-DF2 relaxation of a slab in our DFT code (64 atoms): 29 s on 16 vCPUs (AMD EPYC).", "rev-vdW-DF2 single point on a slab in our DFT code, with a search for lower electronic states, 3 runs (64 to 68 atoms): 19 to 356 s each on 16 vCPUs (AMD EPYC).", "r²SCAN+rVV10 single point on a slab in our DFT code, with a search for lower electronic states, 2 runs (64 to 68 atoms): 123 to 165 s each on 16 vCPUs (AMD EPYC).", "optB88-vdW single point on a slab in our DFT code, with a search for lower electronic states, 2 runs (64 to 68 atoms): 37 to 60 s each on 16 vCPUs (AMD EPYC).", "RPBE single point on a slab in our DFT code, with a search for lower electronic states, 2 runs (64 to 68 atoms): 32 to 47 s each on 16 vCPUs (AMD EPYC).", "searches for saddles and their ends with a learned potential, and not DFT (68 atoms): 12 s on one shared H100.", "rev-vdW-DF2 force constants of an adsorbate by finite differences in our DFT code (68 atoms): 276 s on 16 vCPUs (AMD EPYC)."]}